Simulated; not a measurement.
{"formula": "SrIn2", "space_group": "P6_3/mmc", "property": "Seebeck coefficient against doping and temperature", "of": {"carriers": "electrons"}, "method": {"name": "Boltzmann equation at a constant relaxation time, on HSE06's bands with spin–orbit coupling, as our own script fitted them to its levels and r²SCAN's", "program": "The DFT code and BoltzTraP2 26.3.1", "known_error": "In our tests on five undoped semimetals at 300 K, it had the wrong sign in two, and missed the measured coefficients by 8 to 79 μV/K, while it gave another, Fe₂VAl, a false gap of about 1 eV. In later tests with the DFT code on ScAs and WSi₂, whose bands overlap by over 1 eV, it had the right signs, and missed their small coefficients by up to 7 μV/K. Our only test on a doped crystal whose bands overlap by over 0.1 eV in r²SCAN was Cu₃SbSe₄, which is really a semiconductor, and there it missed measured coefficients by up to 370 μV/K. Our checks add no k-points between the lines that a note describes, so a value can occasionally be off by several times what they show, above all where many bands cross near an edge, as in a supercell."}, "notes": ["Each mass is that of one parabolic band with as many electrons and the same conductivity or Seebeck coefficient. Those are of the electrons alone, and count the undoped crystal's own among them.", "The values without an axis are for grains of all orientations side by side.", "While one sign of carrier conducts, the coefficient depends on how the relaxation time changes with energy, and not on its length. The second set of values has scattering in proportion to the density of states, which in doped crystals missed measurements by more, nearly always falling short, and sometimes had the wrong sign. Among undoped semimetals it had the measured sign in CoSi, NbP, NbAs, TaAs and ScAs, but on r²SCAN's bands not in Fe₂VAl.", "Doping only moves the Fermi level in the static crystal's bands, which is crude at 10²¹ per cm³. Phonon drag and polarons are left out, and whether the crystal can be so doped or so heated isn't calculated."], "caution": "Some of these results are doubtful; see the notes after them.", "values": {"net_doping_per_cm3": [1e+18, 1e+19, 1e+20, 1e+21], "seebeck_coefficient_microvolt_per_K": {"300 K": [-22, -22, -23, -31], "600 K": [-39, -40, -46, -55], "900 K": [-52, -53, -60, -72]}, "seebeck_coefficient_with_scattering_by_density_of_states_microvolt_per_K": {"300 K": [-6, -6, 0, -25], "600 K": [1, 1, -2, -36], "900 K": [2, 2, -4, -38]}, "seebeck_coefficient_by_axis_microvolt_per_K": {"a": {"300 K": [-29, -29, -29, -30], "600 K": [-50, -51, -54, -54], "900 K": [-66, -66, -72, -72]}, "c": {"300 K": [12, 12, 9, -38], "600 K": [14, 13, 2, -63], "900 K": [12, 11, -2, -77]}}, "conductivity_over_relaxation_time_1e18_per_ohm_m_s": {"300 K": [54, 55, 60, 130], "600 K": [57, 58, 62, 130], "900 K": [63, 63, 67, 130]}, "conductivity_over_relaxation_time_by_axis_1e18_per_ohm_m_s": {"a": {"300 K": [68, 69, 77, 170], "600 K": [71, 72, 79, 170], "900 K": [77, 78, 84, 170]}, "c": {"300 K": [27, 27, 26, 47], "600 K": [30, 30, 29, 49], "900 K": [34, 34, 34, 52]}}, "undoped_seebeck_coefficient_microvolt_per_K": {"300 K": -22, "600 K": -39, "900 K": -52}, "undoped_seebeck_coefficient_with_scattering_by_density_of_states_microvolt_per_K": {"300 K": -6, "600 K": 1, "900 K": 2}, "undoped_seebeck_coefficient_by_axis_microvolt_per_K": {"a": {"300 K": -29, "600 K": -50, "900 K": -66}, "c": {"300 K": 12, "600 K": 14, "900 K": 12}}, "undoped_conductivity_over_relaxation_time_1e18_per_ohm_m_s": {"300 K": 54, "600 K": 57, "900 K": 63}, "undoped_conductivity_over_relaxation_time_by_axis_1e18_per_ohm_m_s": {"a": {"300 K": 68, "600 K": 71, "900 K": 77}, "c": {"300 K": 27, "600 K": 30, "900 K": 34}}, "undoped_carriers_of_each_sign_per_cm3": {"300 K": 2e+20, "600 K": 2.2e+20, "900 K": 2.6e+20}, "fermi_level_above_the_conduction_band_bottom_eV": {"300 K": [0.18, 0.18, 0.21, 0.4], "600 K": [0.17, 0.18, 0.2, 0.4], "900 K": [0.16, 0.16, 0.19, 0.39]}, "conductivity_mass_in_electron_masses": {"300 K": [0.23, 0.23, 0.23, 0.24], "600 K": [0.23, 0.23, 0.23, 0.24], "900 K": [0.24, 0.24, 0.24, 0.25]}, "seebeck_mass_in_electron_masses": {"300 K": [0.73, 0.73, 0.82, 1.3], "600 K": [0.89, 0.9, 0.96, 1.2], "900 K": [1.0, 1.0, 1.0, 1.1]}, "highest_power_factor_over_relaxation_time_1e10_W_per_m_K2_s": {"300 K": 12, "600 K": 40, "900 K": 69}, "doping_at_that_power_factor_per_cm3": {"300 K": 1e+21, "600 K": 1e+21, "900 K": 1e+21}, "seebeck_coefficient_at_that_power_factor_microvolt_per_K": {"300 K": -31, "600 K": -55, "900 K": -72}, "overlap_of_these_bands_eV": 0.64}, "structure": {"cell": {"a": 5.038, "c": 8.136}, "sites": [["Sr", "2b", 0, 0, 0.25], ["In", "4f", "1/3", "2/3", 0.0471]], "relaxed_in": "r²SCAN", "starting_structure": "a calculated one from the Materials Project"}, "ground_state": {"method": "r²SCAN", "program": "dft", "energy_above_hull_meV_per_atom": 0, "magnetic_order": "none"}, "notes_on_the_results": {"notes": ["The bands are r²SCAN's, corrected by a fit to HSE06's own levels at 50 k-points. Near the edges the fit misses a point that is left out of it by about 14 meV, on average.", "The bands have an overlap of 0.64 eV, against an overlap of 0.53 eV in r²SCAN with spin–orbit coupling. A narrow gap or an overlap can change much with the method, and these results with it.", "Within 0.3 eV of their bottom, the conduction bands have minima at M (3 valleys) and at a point near k = (0.01, 0, 0.27) (2 valleys, 0.26 eV higher). Here k is in the reciprocal axes of the conventional cell. Valleys with a barrier of under 15 meV between them count as one. Where two bands cross, the interpolation can make the crossing look like a valley.", "The sums count the calculated bands' states within 1.2 eV of the band edges, with BoltzTraP2's limit on the Fermi function's argument (fd._FD_XMAX) set to 60. For the second set, our script finds the mean squared velocity at each energy in bins of 0.005 meV, on up to eight randomly shifted k-meshes.", "BoltzTraP2 interpolated the bands from 2,044 k-points that symmetry leaves distinct, and misses further points near the edges by about 4 meV. The crystal's lattice planes lie up to 8.1 Å apart, so each k-point near a band edge was put on a line of 20 across the zone, at right angles to those planes. As a check, the sums were repeated with lines of half as many, and with a Fourier series that is smoother from one line to the next, and on a coarser mesh of the interpolated bands, each time with other random shifts. That changes the given tables of Seebeck coefficients and conductivities by 4% or less, with a coefficient's size taken as at least 86 μV/K and at most 500.", "If the real crystal has a gap, even HSE06 may leave it too narrow or closed, since the structure was relaxed without one, which can move the bonds that set it.", "The undoped crystal's own electrons and holes change the coefficient by 10 μV/K or more up to 10²⁰ per cm³ at 300 K, up to 10²¹ at 600 K and up to 10²¹ at 900 K, and the second set's often at heavier doping and lower temperature too. Those values hang on the overlap, and on giving electrons and holes the same relaxation time.", "The undoped values hang on the overlap, and the coefficient above all on the assumption that electrons and holes have the same relaxation time. At 600 and 900 K the two sets disagree even in its sign, so the bands alone don't settle it.", "The highest power factor is sought among the dopings of 10¹⁷ to 10²¹ per cm³ that give the coefficient the carriers' own sign, and leave the Fermi level within 0.5 eV of the overlap. At 300, 600 and 900 K it is still rising at one of those limits. At 300, 600 and 900 K its coefficient is under 100 μV/K in size, so the carriers' own conduction of heat would leave a poor thermoelectric.", "The remaining notes are on the crystal's structure and ground state.", "Learned potentials relaxed some other structures of this formula and put them higher, and DFT didn't calculate them, so one may still be lower."]}, "run_times": {"this_property": ["r²SCAN+SOC single point with band energies, 18 runs (6 atoms, 320 k-points): from 7 s (bands at 9 k-points) to 52 s (bands at 174 k-points) on 16 vCPUs, summing to 8.9 min.", "Gaussian-process model of a hybrid's correction to the bands, 4 runs: 2 s each on 4 vCPUs (Intel Xeon), summing to 8 s.", "HSE06+SOC single point with band energies, 3 runs (6 atoms, 48 k-points, light settings): from 4.0 min (bands at 12 k-points) to 7.4 min (bands at 18 k-points) on 16 vCPUs (AMD EPYC), summing to 17 min.", "BoltzTraP2, band interpolation and Boltzmann transport, 4 runs (6 atoms, 11 bands): from 55 s to 2.0 min (both of those: 2,044 irreducible k-points) on 4 vCPUs (AMD EPYC), summing to 6.3 min.", "BoltzTraP2, band interpolation and search for valleys (6 atoms, 11 bands, 656 irreducible k-points): 27 s on 4 vCPUs (AMD EPYC).", "Together these used 7.5 vCPU-hours."]}}